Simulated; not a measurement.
{"formula": "Zr2MoGa", "space_group": "P4/mmm", "property": "Bader charges", "method": {"name": "r²SCAN, with Bader's analysis of the density", "program": "our DFT code", "known_error": "In our tests on over 100 crystals, our DFT code's and VASP's mean charges of an element differed by 0.01 e in the median, and by about 0.3 e at most, in perchlorates, where our DFT code's match a calculation with all the electrons."}, "notes": ["A Bader charge is not an oxidation state: in a salt it's usually smaller, and in an alloy it also counts how the atoms share the space.", "Our own script averages the atoms' charges, and gives any maximum of the density on a bond between two like atoms of a non-metal or metalloid to those atoms.", "Electrons between the atoms, as in an electride, count as an atom's unless the density has a maximum there."], "values": {"mean_charges_e": {"Zr": 1.16, "Mo": -1.09, "Ga": -1.24}, "mean_basin_volumes_Å3": {"Zr": 15.3, "Mo": 22.8, "Ga": 21.1}}, "structure": {"cell": {"a": 4.584, "c": 3.542}, "sites": [["Zr", "2e", 0, 0.5, 0.5], ["Mo", "1a", 0, 0, 0], ["Ga", "1c", 0.5, 0.5, 0]], "relaxed_in": "r²SCAN", "starting_structure": "a calculated one from the Alexandria database"}, "ground_state": {"method": "r²SCAN", "program": "our DFT code", "energy_above_hull_meV_per_atom": 93, "magnetic_order": "none"}, "run_times": {"this_property": ["Our DFT code, r²SCAN single point with Bader charges (4 atoms, 2,816 k-points): 27 s on 4 vCPUs (Intel Xeon)."]}}